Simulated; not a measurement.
{"formula": "Rb2Li14Pb3O14", "space_group": "Immm", "property": "point defect", "of": {"defect": "Pb vacancy", "site": ["Pb", "4i", 0, 0, 0.228]}, "method": {"name": "HSE06 supercell at one k-point, with the atoms held where r²SCAN left them after a search in PBEsol, and corrected for its size", "program": "VASP 6.6.1, with our DFT code for the band gap and the permittivities, and pydefect 0.10.1 for the correction", "known_error": "This sort of defect wasn't checked systematically, but donors' levels deeper than 0.1 eV were 0.3 eV from measured ones on average, and anion vacancies' 0.5 eV; it binds localised holes less deeply than our study in r²SCAN, by up to 2 eV in the widest gaps."}, "notes": ["The remaining notes are on the crystal's structure and ground state.", "The gap in r²SCAN is typically 20 to 30% too narrow, by our tests."], "caution": "Some of these results are doubtful; see the notes after them.", "values": {"stable_charges": null, "transition_levels": null}, "structure": {"cell": {"a": 7.27, "b": 7.958, "c": 12.837}, "sites": [["Rb", "4e", 0.2671, 0, 0], ["Li", "4g", 0, 0.3421, 0], ["Li", "8l", 0, 0.3547, 0.2688], ["Li", "16o", 0.2273, 0.344, 0.1345], ["Pb", "2c", 0.5, 0.5, 0], ["Pb", "4i", 0, 0, 0.228], ["O", "4f", 0.2048, 0.5, 0], ["O", "8l", 0, 0.187, 0.3728], ["O", "8l", 0, 0.2184, 0.1289], ["O", "8m", 0.2915, 0, 0.2497]], "relaxed_in": "r²SCAN", "starting_structure": "a calculated one from the Materials Project"}, "ground_state": {"method": "r²SCAN", "program": "our DFT code", "energy_above_hull_meV_per_atom": 0, "magnetic_order": "none"}, "notes_on_the_results": {"notes": ["Charges from +4 to −4 were calculated, in a supercell of 132 atoms whose images lie 10.8 Å apart. There, at one mean-value k-point, away from Γ, VASP relaxed 77 defect structures with PBEsol, and then, with r²SCAN, the best at each charge that the defect held. A relaxation stops, often at its first step in the second functional, once it is predicted to gain under 4 meV more in the first or 8 meV in the second, and that gain is counted. One that runs out of steps may have up to 50 meV left. The size correction (after Kumagai and Oba) uses a static permittivity of 8.5 to 14.4 by axis. Of two sites it is on the one that is lowest at a charge of −4, by 0.09 eV in PBEsol. Its other charges were started only there, and on another site its levels may differ.", "VASP then ran HSE06 on nine of the defect's structures and on the perfect cell, with the atoms held. Those are the states that were stable in r²SCAN or might become so, and the hybrid hasn't tested any other charge. The valence-band top is the perfect cell's highest level, moved by r²SCAN's step from its k-point to the true top, and the gap of 3.4 eV is HSE06's by our DFT code. These values leave out spin–orbit coupling, which widens the ground state's gap by 0.02 eV.", "Its levels in HSE06 aren't settled, since not every run finished soundly.", "Counting from the valence-band top, the study from r²SCAN's energies, in the same gap, has (+3/+2) at 0.07 eV; (+2/+1) at 0.98 eV; (+1/0) at 1.36 eV; (0/−1) at 1.90 eV; (−1/−2) at 2.14 eV; (−2/−3) unsettled at 2.58 eV. That study's energy at a charge of −3 isn't plain r²SCAN's, whose self-interaction tends to spread a carrier. The trapped hole's energy is taken from its orbital, as calculated in the same structure without that carrier.", "These further numbers aren't settled. By HSE06's own states, at +3, +2, +1, 0, −1, −2, −3 and −4, (+2/+1) lies 1.31 eV above the valence-band top, (+1/0) lies 1.36 eV above the valence-band top, (0/−2) lies 1.19 eV below the conduction-band bottom, (−2/−3) lies 0.61 eV below the conduction-band bottom and (−3/−4) lies 0.22 eV below the conduction-band bottom."]}, "run_times": {"this_property": ["Our DFT code, r²SCAN single point (33 atoms, 32 k-points): 19 s on 4 vCPUs (AMD EPYC).", "Our DFT code, HSE06 single point with band energies (33 atoms, 32 k-points, bands at 2 k-points): 2.3 min on 16 vCPUs (AMD EPYC).", "Our DFT code, r²SCAN single point with band energies (33 atoms, 4×4×4 k-mesh, bands at 4 k-points): 7 s on 16 vCPUs (AMD EPYC).", "Our DFT code, r²SCAN DFPT Γ-point phonons, permittivity and Born charges with their ground state (33 atoms, 48 k-points, further k-points of its own for the field's response): 89 s on 16 vCPUs (AMD EPYC).", "pydefect, finite-size charge corrections, 86 runs: 2 to 12 s each on 4 vCPUs, summing to 4.3 min.", "Its runs, timed or not, include those on the perfect crystal, and the semilocal search for the defect's structures."]}}